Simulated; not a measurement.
{"formula": "Cs3MoF6", "space_group": "Fm-3m", "property": "relaxed structure and formation energy", "method": {"name": "r²SCAN+U (U = 2.7 eV on Mo)", "program": "dft", "known_error": "On oxides and halides with a U in our tests, it missed measured formation enthalpies by 0.03 eV per atom and volumes by 1% on average. Its competing phases and elements may have used any of our builds. Put on one zero, their energies agreed within 0.13 meV per atom in nine of ten, but about one magnetic run in fifty ended in another state."}, "notes": ["A learned potential took the relaxation's first steps, and DFT finished it. No distortion of lower symmetry was looked for, except any that an order of spins or orbitals brings, so the crystal may be unstable against one.", "The hull is built from a list of measured and predicted phases of these elements, in the same method. Most of those were relaxed by a learned potential and then loosely by DFT, which in a few left the potential's cell as it was.", "The energies of the metals with a U, and of O₂, F₂ and Cl₂, each have a shift that is fitted to measured formation enthalpies.", "In our tests on fluorides of Cr and Co, the method favoured the metal's higher valence by about 0.2 eV per metal atom, which bears on the energy above the hull.", "A label such as Cs1 counts that element's sites, in the structure's order.", "The formation energy is relative to bcc Cs, Mo's fitted energy and F₂'s fitted energy.", "Our list of phases has no other structure of this formula, so none was compared.", "The gap in r²SCAN+U may be too narrow, but a U on Mo or W can also open a gap in a crystal that is really a metal.", "r²SCAN+U can choose the wrong magnetic order, or give one to a crystal that really has none."], "caution": "Some of these results are doubtful; see the notes after them.", "structure": {"cell": {"a": 9.687}, "sites": [["Cs", "4a", 0, 0, 0], ["Cs", "8c", 0.25, 0.25, 0.25], ["Mo", "4b", 0.5, 0.5, 0.5], ["F", "24e", 0.2871, 0, 0]], "relaxed_in": "r²SCAN+U (U = 2.7 eV on Mo)", "before_relaxation": {"source": "a calculated one from the Open Quantum Materials Database", "space_group": "Fm-3m", "cell": {"a": 9.464}, "sites": [["Cs", "4a", 0, 0, 0], ["Cs", "8c", 0.25, 0.25, 0.25], ["Mo", "4b", 0.5, 0.5, 0.5], ["F", "24e", 0.2833, 0, 0]]}}, "values": {"formation_energy_eV_per_atom": -2.969, "energy_above_hull_meV_per_atom": 0, "band_gap_eV": 3.8, "gap_is_direct": false, "least_direct_gap_eV": 3.87, "density_g_per_cm3": 4.45, "volume_Å3_per_atom": 22.72, "magnetic_order": "ferromagnetic", "kind_of_order_is_decided_in_this_method": false, "net_moment_μB_per_formula_unit": 3.0, "dimensions_of_bonding": 3, "is_polar": false, "nearest_neighbours_Å": {"Mo–F": 2.06, "Cs–F": 2.78}, "neighbours": {"Cs1": "6 F at 2.78 Å [CsF₆ octahedron]", "Cs2": "12 F at 3.44 Å [distorted CsF₁₂ cuboctahedron]", "Mo": "6 F at 2.06 Å [MoF₆ octahedron]", "F": "1 Mo at 2.06 Å and 5 Cs (1 at 2.78 and 4 at 3.44 Å)"}, "lowest_mixture_of_other_formulas": [{"formula": "Cs2MoF5", "space_group": "P4/mmm", "share_of_atoms": 0.8, "formation_energy_eV_per_atom": -2.971, "structure_is_from": "Alexandria"}, {"formula": "CsF", "space_group": "Fm-3m", "share_of_atoms": 0.2, "formation_energy_eV_per_atom": -2.867, "structure_is_from": "the Materials Project"}], "energy_above_that_mixture_meV_per_atom": -19}, "notes_on_the_results": {"notes": ["Another state ties with parallel spins, which are shown by convention.", "The lowest orders that were compared lie within 1 meV per magnetic atom of each other, so in this method the crystal would order only below about 10 K, if at all, unless other pairs of spins couple more strongly.", "The relaxed crystal is itself among the listed phases, one built by analogy with a form of Rb₃MoF₆.", "The magnetic order is undecided, since the lowest states are too close to rank with confidence.", "The gap depends on the order: in r²SCAN+U and on the same k-points, another state, with opposed spins and no net moment, has a gap that is 0.07 eV wider.", "Occupations of the d shells' natural orbitals, out of 1 for each spin, with U = 2.7 eV on Mo: Mo, majority 0.98 × 3, 0.23 × 2 and minority 0.20 × 2, 0.10 × 3.", "The band gap is indirect, from X to Γ. Both edges of the gap belong to the majority spin. The least direct gap within one spin lies at Γ."]}, "run_times": {"relaxation_and_ground_state": ["The learned potential PET-MAD, first guess at the structure, which DFT may not use (10 atoms): 9 s on 4 vCPUs (Intel Xeon).", "r²SCAN+U single point, 6 runs (spin-polarised): from 4 s (10 atoms, 3×3×3 k-mesh, light settings) to 15 s (10 atoms, 6×6×6 k-mesh) on 4 vCPUs (AMD EPYC), summing to 56 s.", "r²SCAN+U single point (20 atoms, 108 k-points, spin-polarised): 10 s on 16 vCPUs (AMD EPYC).", "r²SCAN+U relaxation (10 atoms, 4×4×4 k-mesh, spin-polarised, 5 steps): 15 s on 4 vCPUs (AMD EPYC).", "r²SCAN+U single point (10 atoms, 3×3×3 k-mesh, light settings): 4 s on 4 vCPUs (AMD EPYC).", "r²SCAN+U single point with band energies, 2 runs (10 atoms, 6×6×6 k-mesh, spin-polarised): 14 s (bands at 9 k-points) and 16 s (bands at 21 k-points) on 4 vCPUs (AMD EPYC).", "Together these used 10 vCPU-minutes."]}}